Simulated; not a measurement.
{"formula": "BaNiTeO6", "space_group": "P312", "property": "Bader charges", "method": {"name": "r²SCAN+U (U = 2.4 eV on Ni), with Bader's analysis of the density", "program": "our DFT code", "known_error": "In our tests on over 100 crystals, our DFT code's and VASP's mean charges of an element differed by 0.01 e in the median, and by about 0.3 e at most, in perchlorates, where our DFT code's match a calculation with all the electrons."}, "notes": ["A Bader charge is not an oxidation state: in a salt it's usually smaller, and in an alloy it also counts how the atoms share the space.", "Our own script averages the atoms' charges, and gives any maximum of the density on a bond between two like atoms of a non-metal or metalloid to those atoms.", "The values leave out spin–orbit coupling.", "The remaining notes are on the crystal's structure and ground state.", "In a compound of low-spin Fe, Co or Ni without moments, the gap in r²SCAN+U can be too wide as well as too narrow."], "values": {"mean_charges_e": {"Ba": 1.71, "Ni": 1.57, "Te": 3.4, "O": -1.11}, "mean_basin_volumes_Å3": {"Ba": 25.7, "Ni": 6.8, "Te": 8.7, "O": 14.6}}, "structure": {"cell": {"a": 5.041, "c": 5.86}, "sites": [["Ba", "1a", 0, 0, 0], ["Ni", "1d", "1/3", "2/3", 0.5], ["Te", "1f", "2/3", "1/3", 0.5], ["O", "6l", 0.0077, 0.3851, 0.6831]], "relaxed_in": "r²SCAN+U (U = 2.4 eV on Ni)", "starting_structure": "a calculated one from the Alexandria database"}, "ground_state": {"method": "r²SCAN+U", "program": "our DFT code", "energy_above_hull_meV_per_atom": 14, "magnetic_order": "none"}, "run_times": {"this_property": ["Our DFT code, r²SCAN+U single point with Bader charges (9 atoms, 448 k-points): 24 s on 4 vCPUs (AMD EPYC)."]}}